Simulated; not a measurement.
{"formula": "Mg2InWO6", "space_group": "P1", "property": "dielectric response", "method": {"name": "r²SCAN+U (U = 3 eV on W) finite displacements for the vibrations and the Born charges, by forces and Berry phases, and HSE06 perturbation theory for the electronic permittivity, at 0 K, in its magnetic order", "program": "dft", "known_error": "In our tests of this method on magnetic insulators in which HSE06 gave a value, most of them with a U, the electronic permittivity was typically 5% from the measured one (12 crystals, whose mean errors reached 10%), and the static one typically 7% (15, many measured at room temperature, whose mean errors reached 21%), but no tested crystal had a moment on a 4d or 5d metal."}, "notes": ["Perturbation theory here doesn't take r²SCAN with spin, so the electronic permittivity is HSE06's, on the same structure.", "The indices and the reflectance, at normal incidence, hold well below the gap and above the vibrations, and the polarisability is by Clausius and Mossotti's relation. A single permittivity is a mean over directions, and the single index and the reflectance follow from the mean electronic permittivity. The principal indices are listed lowest first, and the birefringence is their spread.", "Tensors have x along a and y in the plane of a and b, and a Born tensor is that of the atom at its site's listed position, with a row for each direction of the field. An element's sites are numbered in the structure's order.", "The listed frequencies are harmonic, at Γ and transverse, with each degenerate set given once. Stability away from Γ wasn't calculated.", "The static permittivity is for a cell that keeps its shape, so it leaves out any part from a piezoelectric strain.", "The values leave out spin–orbit coupling.", "The remaining notes are on the crystal's structure and ground state.", "The gap in r²SCAN+U may be too narrow, but a U on Mo or W can also open a gap in a crystal that is really a metal.", "The magnetic orders were compared without spin–orbit coupling, which is strong on W, and can change which is lowest.", "r²SCAN+U can choose the wrong magnetic order, or give one to a crystal that really has none.", "A U can give moments to a compound with one d electron that really has none, as it does the metal SrVO₃, and VO₂, whose ions really pair."], "caution": "Some of these results are doubtful; see the notes after them.", "values": {"static_permittivity": 15.0, "electronic_permittivity": 4.26, "ionic_permittivity": 10.8, "refractive_index": 2.06, "principal_refractive_indices": [2.036, 2.069, 2.084], "birefringence": 0.048, "reflectance_below_the_gap": 0.12, "electronic_polarisability_Å3_per_formula_unit": 13.9, "static_permittivity_tensor": [[14.5, -0.4, 1.6], [-0.4, 13.1, 0.1], [1.6, 0.1, 17.5]], "electronic_permittivity_tensor": [[4.27, 0.03, -0.08], [0.03, 4.29, 0], [-0.08, 0, 4.2]], "born_charges_e": [{"site": "Mg1", "mean": 2.15, "tensor": [[2.04, 0.29, 0.08], [-0.31, 2.0, -0.01], [0.03, 0.04, 2.41]]}, {"site": "Mg2", "mean": 2.04, "tensor": [[2.29, -0.14, -0.02], [0.13, 2.26, 0.02], [0.07, -0.02, 1.57]]}, {"site": "In", "mean": 3.71, "tensor": [[3.68, -0.63, 0.05], [0.56, 3.59, 0.06], [0.03, -0.01, 3.85]]}, {"site": "W", "mean": 5.81, "tensor": [[6.29, 0.62, 0.51], [-0.8, 5.55, -0.08], [0.52, -0.13, 5.59]]}, {"site": "O1", "mean": -2.38, "tensor": [[-3.31, 0.22, -1.18], [0.35, -1.67, 0.14], [-1.32, 0.1, -2.15]]}, {"site": "O2", "mean": -2.15, "tensor": [[-1.87, 0.43, 0.16], [0.42, -2.38, -0.84], [0.03, -0.78, -2.21]]}, {"site": "O3", "mean": -2.31, "tensor": [[-1.88, 0.41, 0.26], [0.53, -2.91, -0.97], [0.43, -1.03, -2.15]]}, {"site": "O4", "mean": -2.42, "tensor": [[-2.93, 0, -1.02], [0.22, -1.84, 0.37], [-0.91, 0.31, -2.49]]}, {"site": "O5", "mean": -2.24, "tensor": [[-2.23, -0.65, 0.45], [-0.64, -2.35, 0.66], [0.54, 0.95, -2.16]]}, {"site": "O6", "mean": -2.2, "tensor": [[-2.08, -0.56, 0.7], [-0.47, -2.25, 0.65], [0.58, 0.56, -2.27]]}], "infrared_active_frequencies_cm-1": [158, 185, 191, 222, 227, 240, 275, 282, 286, 308, 312, 351, 358, 362, 381, 406, 410, 441, 463, 476, 521, 554, 567, 590, 607, 627, 771], "permittivity_that_each_adds": [0.73, 0.51, 0.17, 1.65, 0.88, 0.98, 0.09, 0.09, 0.12, 0.5, 0.77, 0.03, 0.27, 0.53, 0.25, 0.24, 0.1, 0.29, 0.82, 0.67, 0.33, 0.19, 0.14, 0.1, 0.08, 0.26, 0.02], "other_optical_frequencies_cm-1": [], "highest_polar_longitudinal_frequency_cm-1": 809}, "structure": {"cell": {"a": 5.197, "b": 5.23, "c": 5.577, "alpha": 62.21, "beta": 62.53, "gamma": 60.97}, "sites": [["Mg", "1a", 0, 0, 0], ["Mg", "1a", 0.5013, 0.4847, 0.5068], ["In", "1a", 0.2922, 0.2778, 0.1439], ["W", "1a", 0.7945, 0.7934, 0.6183], ["O", "1a", 0.0532, 0.706, 0.8118], ["O", "1a", 0.1832, 0.5998, 0.3284], ["O", "1a", 0.4066, 0.0739, 0.8097], ["O", "1a", 0.6056, 0.8716, 0.3378], ["O", "1a", 0.6928, 0.4071, 0.8166], ["O", "1a", 0.8797, 0.1851, 0.3257]], "relaxed_in": "r²SCAN+U (U = 3 eV on W)", "starting_structure": "a calculated one from the Alexandria database"}, "ground_state": {"method": "r²SCAN+U", "program": "dft", "energy_above_hull_meV_per_atom": 60, "magnetic_order": "ferromagnetic"}, "notes_on_the_results": {"notes": ["Of the 10.8 that the ions add to the mean permittivity, 1.65 comes from the vibration at 222 cm⁻¹ (kinetic energy 43% O, 32% Mg and 19% W), 0.98 from that at 240 cm⁻¹ (68% O and 26% Mg) and 0.88 from that at 227 cm⁻¹ (78% O and 11% Mg). The lowest vibration that adds 0.1 or more is at 158 cm⁻¹ (60% In, 20% W, 10% O and 10% Mg), and adds 0.73. The polar vibrations' mean frequency, weighted by what each adds and taken over inverse squares, is 264 cm⁻¹.", "The lowest optical vibration's kinetic energy is 60% In, 20% W, 10% O and 10% Mg, and the highest one's 99% O.", "Where the gap without exact exchange is narrow or closed, as it is here, HSE06's electronic permittivity can be far off.", "For comparison, the crystal was relaxed again and calculated wholly in PBEsol, with a U of 6.2 eV on W. Its volume there is 0.2% larger. Its gap on the k-mesh is then 1.95 eV. That gives a mean electronic permittivity of 4.52 and a static one of 15.4, with the lowest vibration at 154 cm⁻¹. That relaxation, and any run in PBEsol with phonons or Berry phases, count in this record's times, but not in its values.", "The remaining notes are on the crystal's structure and ground state.", "The lowest calculated mixture of competing phases rests on the fitted energy of W, with which that metal's compounds are usually off by 0.1 eV for each of its atoms, and seldom by over 0.3. Alloys and other metal-rich compounds of W are left out in r²SCAN+U, and one of them might lower the mixture."]}, "run_times": {"this_property": ["r²SCAN+U finite-difference Γ-point phonons with their ground state (10 atoms, 150 k-points, spin-polarised): 6.4 min on 16 vCPUs (Intel Xeon).", "r²SCAN+U single point with Berry-phase polarisation, 61 runs (10 atoms, 6×6×6 k-mesh, spin-polarised): 10 to 45 s each on 16 vCPUs, summing to 21 min.", "HSE06 single point (10 atoms, 48 k-points, spin-polarised): 76 s on 16 vCPUs (AMD EPYC).", "HSE06 DFPT permittivity and Born charges with their ground state (10 atoms, 48 k-points, further k-points of its own for the field's response, spin-polarised): 5.9 min on 16 vCPUs (AMD EPYC).", "PBEsol+U single point, 4 runs (10 atoms, spin-polarised): from 13 s to 17 s (both of those: 48 k-points, light settings) on 4 vCPUs, summing to 61 s.", "PBEsol+U search for the lowest filling of the orbitals, 2 runs (10 atoms, 3×3×3 k-mesh, spin-polarised, light settings): 11 to 38 s each on 4 vCPUs (Intel Xeon).", "PBEsol+U relaxation, 2 runs (10 atoms, spin-polarised): 20 s (100 k-points, 8 steps) and 20 s (7×7×7 k-mesh, 2 steps) on 16 vCPUs (AMD EPYC).", "PBEsol+U single point with band energies, 2 runs (10 atoms, 7×7×7 k-mesh, spin-polarised): 15 s (bands at 22 k-points) and 23 s (bands at 263 k-points) on 16 vCPUs (AMD EPYC).", "PBEsol+U DFPT Γ-point phonons, permittivity and Born charges with their ground state (10 atoms, 5×5×5 k-mesh, further k-points of its own for the field's response, spin-polarised): 2.1 min on 16 vCPUs (Intel Xeon).", "Together these used 10 vCPU-hours."]}}